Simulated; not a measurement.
{"formula": "Ca5InAl5", "space_group": "P-6m2", "property": "plasma frequency and Fermi velocity", "method": {"name": "r²SCAN", "program": "The DFT code and BoltzTraP2 26.3.1", "known_error": "In our tests on 28 metals, its plasma frequencies missed the measured ones by 13% in the median and were mostly too high, most of all in the magnets Fe and FeSn, at 1.7 and 2.6 times the measured."}, "notes": ["BoltzTraP2 interpolated the bands from 1080 irreducible k-points. The sums over the Fermi surface are at 300 K, without spin–orbit coupling. The plasma frequency is Drude's, unscreened. All electrons are taken to have one mean free path λ, which isn't calculated. Correlations that make electrons heavier are left out."], "structure": {"cell": {"a": 5.588, "c": 10.358}, "sites": [["Ca", "1a", 0, 0, 0], ["Ca", "2h", "1/3", "2/3", 0.3272], ["Ca", "2i", "2/3", "1/3", 0.1881], ["In", "1c", "1/3", "2/3", 0], ["Al", "2g", 0, 0, 0.2944], ["Al", "3k", 0.8294, 0.1706, 0.5]], "relaxed_in": "r²SCAN", "starting_structure": "a calculated one, made by putting other elements into a structure from the Materials Project or the Crystallography Open Database and relaxing it with the learned potential PET-OMat"}, "values": {"plasma_frequency_eV": 2.93, "rms_fermi_velocity_1e5_m_per_s": 4.39, "resistivity_times_mean_free_path_1e-16_ohm_m2": 26.7, "lowest_plasma_frequency_eV": 2.84, "highest_plasma_frequency_eV": 2.97, "resistivity_times_mean_free_path_along_best_axis_1e-16_ohm_m2": 26.3, "resistivity_times_mean_free_path_along_worst_axis_1e-16_ohm_m2": 27.7}, "ground_state": {"method": "r²SCAN", "program": "dft", "energy_above_hull_meV_per_atom": 11, "magnetic_order": "none"}, "notes_on_the_results": {"notes": ["The plasma frequency is 2.97 eV in the ab plane and 2.84 along c, with a root mean square of 2.93. On their own k-mesh, these sums have 0.43 states per eV and atom at the Fermi level.", "The resistivity times λ is 26.3 × 10⁻¹⁶ Ω m² in the ab plane and 27.7 along c, with a harmonic mean of 26.7."]}, "run_times": {"this_property": ["r²SCAN single point with band energies (11 atoms, 196 k-points, bands at 36 k-points): 14 s on 4 vCPUs (AMD EPYC).", "r²SCAN single point with band energies, 8 runs (11 atoms, 196 k-points): from 9 s (bands at 165 k-points) to 37 s (bands at 1,080 k-points) on 16 vCPUs (AMD EPYC), summing to 2.6 min.", "BoltzTraP2, band interpolation and Boltzmann transport, 5 runs (11 atoms, 5 bands): from 3 s (36 irreducible k-points) to 10 s (1,080 irreducible k-points) on 4 vCPUs (AMD EPYC), summing to 26 s.", "Together these used 44 vCPU-minutes."]}}